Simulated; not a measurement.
{"formula": "K2Ac2IrO7", "space_group": "R-3c", "property": "refractive index and optical absorption", "method": {"name": "r²SCAN by independent particles, moved to HSE06's gap, without excitons, local fields, phonons or spin–orbit coupling", "program": "dft", "known_error": "We have no test on magnets, and in our tests on 54 other crystals with direct gaps over 1.2 eV, it missed the refractive index measured below the gap by 3% on average."}, "notes": ["Spin–orbit coupling, which is left out, may change the gap and this spectrum.", "The onsets share the error of HSE06's gap. In our one test on a magnet of a 4d or 5d metal HSE06's gap was about 2 eV wider than the measured one, and in 44 magnetic insulators of 3d metals it missed by 0.7 eV on average.", "The remaining notes are on the crystal's structure and ground state.", "With spin–orbit coupling a gap in r²SCAN is usually too narrow, so it needn't be nearer the real one than the gap without.", "The magnetic orders were compared without spin–orbit coupling, which is strong on Ir, and can change which is lowest.", "r²SCAN can choose the wrong magnetic order, or give one to a crystal that really has none."], "caution": "Some of these results are doubtful; see the notes after them.", "values": {"refractive_index_at_long_wavelengths": 2.22, "electronic_permittivity": 4.94, "refractive_index_at_589_nm": 2.74, "refractive_index_at_589_nm_by_polarisation": {"across c": 2.88, "along c": 2.44}, "birefringence_at_long_wavelengths": 0.136, "birefringence_at_589_nm": 0.621, "abbe_number": null, "onset_of_direct_absorption_at_1_per_μm_eV": 2.06, "onset_above_band_gap_eV": 0.12, "onset_of_direct_absorption_at_10_per_μm_eV": 2.21, "direct_absorption_at_589_nm_per_μm": 1.9, "efficiency_of_an_ideal_solar_cell_0.5_μm_thick_by_direct_absorption_percent": 20.8}, "structure": {"cell": {"a": 5.761, "c": 39.7}, "sites": [["K", "12c", 0, 0, 0.0867], ["Ac", "12c", 0, 0, 0.1916], ["Ir", "6b", 0, 0, 0], ["O", "6a", 0, 0, 0.25], ["O", "36f", 0.0159, 0.466, 0.194]], "relaxed_in": "r²SCAN", "starting_structure": "a guess, made by putting other elements into another crystal's structure, and relaxing or resizing it with learned potentials"}, "ground_state": {"method": "r²SCAN", "program": "dft", "energy_above_hull_meV_per_atom": 0, "magnetic_order": "antiferromagnetic"}, "notes_on_the_results": {"notes": ["Every transition is moved up by 1.06 eV, which makes the least direct gap 1.94 eV, as in HSE06. That is also its band gap.", "The transition across r²SCAN's least direct gap is weak: its Kane energy 2|p|²/m is 0.02 eV, as a mean over polarisations (0.03 across c and 0.01 along c). That is summed over the 2 transitions within about 0.03 eV of the lowest. No transition at that point up to 3.0 eV higher has a mean Kane energy of 1 eV.", "The polarisations' onsets lie close together: their spread, from where one reaches 1 per μm to where all do, is 0.07 eV.", "Up to 9 eV, the mean ε₂, smoothed by 0.1 eV, has 5 peaks, of which the lowest in energy and the most prominent are 3.2 at 2.4 eV, 4.5 at 3.2 eV, 3.9 at 4.1 eV and 6.0 at 7.6 eV.", "Light of 589 nm lies above the direct gap, so the index there is the real part of a complex one, which we haven't tested and which can change fast with the wavelength. The mean index doesn't rise from 656 nm to 486, where it is 2.50 and 2.31, so it has no Abbe number.", "Sunlight (AM1.5G) offers 16.0 mA/cm² above the band gap of 1.94 eV, of which a film 500 nm thick on a mirror, with no reflection at its front, absorbs 13.8. With only the radiative loss of a perfect absorber with that gap, a film's efficiency would be 20.8%. That is as uncertain as the absorption near the edge.", "The shift exceeds the gap that it corrects, so the strength of the absorption near the edge is uncertain. Where that absorption is strong, the index is uncertain too, even at long wavelengths. In a magnet one shift for all transitions is crude, and those within an ion's own shell, which colour many such crystals, are missing. If p, d or f levels of Ir form a band edge, spin–orbit coupling mixes them, which can brighten a weak or forbidden transition, though not one that parity forbids.", "The order of its spins splits polarisations that the given structure makes alike, so the spread of the onsets is unsure, and the birefringence may owe something to that order.", "The remaining notes are on the crystal's structure and ground state.", "The ground state's band edges weren't searched for again with spin–orbit coupling, so its gap with that may be too wide.", "Without a U, the gap in r²SCAN of a compound with moments on an open d shell can be several times too narrow."]}, "run_times": {"this_property": ["HSE06 single point with band energies (48 atoms, 9 k-points, bands at 3 k-points, spin-polarised): 2.1 min on 32 vCPUs (Intel Xeon).", "r²SCAN single point with independent-particle optics, 2 runs (48 atoms, 72 k-points, spin-polarised): 2.0 min (1 k-point for the optics, 179 empty bands) and 4.3 h (272 empty bands, k·p interpolation between the k-points) on 16 vCPUs (Intel Xeon).", "Together these used 70 vCPU-hours."]}}